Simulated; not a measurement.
{"material": "β-Al₁.₅Ga₀.₅O₃/β-Al₁.₂₅Ga₀.₇₅O₃ on β-Al₁.₅Ga₀.₅O₃(−201)", "family": "junctions of β-Ga₂O₃'s alloys", "design": {"substrate": "beta-Al1.5Ga0.5O3", "face": "-201", "first": "beta-Al1.5Ga0.5O3", "second": "beta-Al1.25Ga0.75O3"}, "junction": "β-Al₁.₅Ga₀.₅O₃/β-Al₁.₂₅Ga₀.₇₅O₃ on β-Al₁.₅Ga₀.₅O₃(−201)", "structure": "β-gallia", "substrate": "β-Al₁.₅Ga₀.₅O₃", "face": "(−201)", "method": {"program": "dft", "version": "0.2.0 for most permittivities and relaxations of superlattices", "settings": "PAW at 520 eV. Each layer is relaxed in r²SCAN as a strained bulk crystal. Its band edges are those of a dielectric-dependent hybrid, which is PBE0 with its share of exact exchange set once to the inverse of the layer's electronic permittivity in r²SCAN. r²SCAN adds the shifts from a finer k-mesh and from spin–orbit coupling. The potentials at the atoms of an r²SCAN superlattice line up the two layers, whose middles are held while the interfaces relax, and the barriers are the mean of its two interfaces'."}, "check_against_measurements": {"summary": "The barrier for electrons was compared with 10 measured junctions of β-(Al,Ga)₂O₃ on β-Ga₂O₃ (Bhuiyan et al., 2020, 2021 and 2023; Wakabayashi et al., 2018), each a valence offset from photoemission plus measured gaps, with up to 52% Al, which was rounded to eighths. Its mean error was 0.07 eV in a value and 0.12 eV in a change between two junctions, but nine of the ten come from one laboratory and are uncertain by 0.15 to 0.2 eV, and four are on (100), which isn't offered here since its calculated value depends by up to 0.2 eV on where the alloy's cell is cut. The barrier for holes, on which the type of alignment rests, failed its check, and the face's effect, alloys with In or more Al, other substrates and the gaps are unchecked.", "properties": {"barrier for electrons": {"bar": "met", "least_change_taken_as_resolved": "0.2 eV"}}, "failed": {"barrier for holes": "an error in a change of 0.133 eV, against a bar of 0.06 and 0.125 for predicting no change"}}, "warnings": "An alloy is one small ordered cell, the interfaces are undoped, and the atoms don't vibrate. Whether a layer could be grown, or would relax its strain, separate or take another structure, is untested.", "definitions": "The barrier for electrons is the second layer's conduction edge less the first's, and that for holes is the first's valence edge less the second's. Of the four methods, the last is the result, and the only one that the check against measurements speaks of. The substrate only sets the lattice in the plane. Strain is positive under tension, against a lattice that in an alloy is interpolated linearly between calculated ones.", "barriers_from_the_first_layer_into_the_second_eV": {"r²SCAN": {"electrons": -0.173, "holes": -0.034}, "HSE06": {"electrons": -0.158, "holes": -0.04}, "dielectric-dependent hybrid": {"electrons": -0.191, "holes": -0.104}, "that hybrid with spin–orbit coupling": {"electrons": -0.191, "holes": -0.104}}, "calculated_alignment": "straddling (type I)", "layers": [{"material": "β-Al₁.₅Ga₀.₅O₃", "is_an_ordered_model_of_an_alloy": true, "strains_along_the_cell_vectors_in_the_plane_percent": [0.0, 0.0], "principal_strains_in_the_plane_percent": [0.0, 0.0], "strain_along_the_growth_percent": -0.07, "mean_bonds_A": {"Al–O": 1.928, "Al–O in tetrahedra": 1.771, "Ga–O in tetrahedra": 1.837}, "electronic_permittivity_r2scan": 3.16, "share_of_exact_exchange": 0.317, "orbitals_of_the_edges_r2scan": {"valence": {"O 2p": 0.98, "Al 3p": 0.01}, "conduction": {"O 2s": 0.3, "O 2p": 0.085, "Al 3s": 0.257, "Al 3p": 0.016, "Ga 4s": 0.339}}, "gap_eV": {"r²SCAN": 4.451, "HSE06": 5.583, "dielectric-dependent hybrid": 7.043, "that hybrid with spin–orbit coupling": 7.043}, "structure_before_relaxing_A": {"symbols": ["O", "O", "O", "O", "O", "O", "O", "O", "O", "O", "O", "O", "Al", "Al", "Al", "Al", "Al", "Ga", "Al", "Ga"], "cell": [[14.325153, 0.0, 0.0], [0.0, 2.942, 0.0], [3.343891, 0.0, 4.57529]], "positions": [[3.203876, 0.0, 0.992838], [10.366453, 1.471, 0.992838], [12.697159, 0.0, 1.006564], [5.534582, 1.471, 1.006564], [7.991407, 0.0, 1.212452], [15.153984, 1.471, 1.212452], [9.677637, 0.0, 3.362838], [2.515061, 1.471, 3.362838], [4.971885, 0.0, 3.568726], [12.134462, 1.471, 3.568726], [14.465169, 0.0, 3.582452], [7.302592, 1.471, 3.582452], [4.890615, 0.0, 0.027452], [12.053192, 1.471, 0.027452], [12.778429, 0.0, 4.547839], [5.615852, 1.471, 4.547839], [14.323288, 0.0, 1.761487], [7.160711, 1.471, 1.761487], [3.345757, 0.0, 2.813804], [10.508333, 1.471, 2.813804]]}, "structure_after_relaxing_A": {"symbols": ["O", "O", "O", "O", "O", "O", "O", "O", "O", "O", "O", "O", "Al", "Al", "Al", "Al", "Al", "Ga", "Al", "Ga"], "cell": [[14.325153, 0.0, 0.0], [0.0, 2.942, 0.0], [3.348501, 0.0, 4.571958]], "positions": [[3.188317, -0.0, 1.02636], [10.414998, 1.471, 0.946101], [12.755932, 0.0, 0.943099], [5.495073, 1.471, 0.998273], [8.058493, 0.0, 1.163634], [15.134179, 1.471, 1.226789], [9.615161, -0.0, 3.408324], [2.539475, 1.471, 3.345169], [4.917722, -0.0, 3.628859], [12.178581, 1.471, 3.573685], [14.485337, 0.0, 3.545599], [7.258656, 1.471, 3.625858], [4.839813, -0.0, 0.031655], [12.090668, 1.471, -0.023283], [12.83384, 0.0, 4.540303], [5.582986, 1.471, 4.595241], [14.320779, -0.0, 1.751688], [7.15176, 1.471, 1.763089], [3.352875, 0.0, 2.82027], [10.521894, 1.471, 2.808869]]}}, {"material": "β-Al₁.₂₅Ga₀.₇₅O₃", "is_an_ordered_model_of_an_alloy": true, "strains_along_the_cell_vectors_in_the_plane_percent": [-0.47, -0.54], "principal_strains_in_the_plane_percent": [-0.54, -0.47], "strain_along_the_growth_percent": 0.26, "mean_bonds_A": {"Al–O": 1.925, "Al–O in tetrahedra": 1.78, "Ga–O in tetrahedra": 1.834}, "electronic_permittivity_r2scan": 3.24, "share_of_exact_exchange": 0.308, "orbitals_of_the_edges_r2scan": {"valence": {"O 2p": 0.981, "Al 3p": 0.006, "Ga 4p": 0.005}, "conduction": {"O 2s": 0.307, "O 2p": 0.067, "Al 3s": 0.229, "Al 3p": 0.005, "Ga 4s": 0.38, "Ga 4p": 0.011}}, "gap_eV": {"r²SCAN": 4.244, "HSE06": 5.386, "dielectric-dependent hybrid": 6.748, "that hybrid with spin–orbit coupling": 6.748}, "structure_before_relaxing_A": {"symbols": ["O", "O", "O", "O", "O", "O", "O", "O", "O", "O", "O", "O", "Al", "Al", "Al", "Al", "Al", "Ga", "Ga", "Ga"], "cell": [[14.325153, 0.0, 0.0], [0.0, 2.942, 0.0], [3.367112, 0.0, 4.608296]], "positions": [[3.208915, 0.0, 1.0], [10.371492, 1.471, 1.0], [12.702268, 0.0, 1.013825], [5.539691, 1.471, 1.013825], [7.997561, 0.0, 1.221198], [15.160137, 1.471, 1.221198], [9.694705, 0.0, 3.387098], [2.532128, 1.471, 3.387098], [4.989998, 0.0, 3.594471], [12.152574, 1.471, 3.594471], [14.483351, 0.0, 3.608296], [7.320774, 1.471, 3.608296], [4.890755, 0.0, 0.02765], [12.053331, 1.471, 0.02765], [12.801511, 0.0, 4.580646], [5.638934, 1.471, 4.580646], [14.332228, 0.0, 1.774194], [7.169651, 1.471, 1.774194], [3.360038, 0.0, 2.834102], [10.522614, 1.471, 2.834102]]}, "structure_after_relaxing_A": {"symbols": ["O", "O", "O", "O", "O", "O", "O", "O", "O", "O", "O", "O", "Al", "Al", "Al", "Al", "Al", "Ga", "Ga", "Ga"], "cell": [[14.325153, 0.0, 0.0], [0.0, 2.942, 0.0], [3.358216, 0.0, 4.606095]], "positions": [[3.195044, -0.0, 0.979898], [10.401203, 1.471, 0.957703], [12.74047, 0.0, 0.97922], [5.499153, 1.471, 0.994354], [8.053322, 0.0, 1.173987], [15.138039, 1.471, 1.226969], [9.635228, -0.0, 3.423344], [2.48122, 1.471, 3.410347], [4.996894, 0.0, 3.653038], [12.176179, 1.471, 3.611484], [14.473855, -0.0, 3.581251], [7.293486, 1.471, 3.64102], [4.861218, -0.0, 0.007221], [12.06283, 1.471, 0.008291], [12.827163, 0.0, 4.574403], [5.616019, 1.471, 4.631603], [14.320493, -0.0, 1.777996], [7.150585, 1.471, 1.779674], [3.376933, 0.0, 2.829598], [10.534363, 1.471, 2.819545]]}}], "superlattice": {"thicknesses_A": {"β-Al₁.₂₅Ga₀.₇₅O₃": 13.8, "β-Al₁.₅Ga₀.₅O₃": 13.7}, "atoms_held": [1, 4, 7, 10, 13, 16, 19, 22, 25, 28, 31, 34, 37, 40, 43, 46, 49, 52, 55, 58, 61, 64, 67, 70, 73, 76, 79, 82, 85, 88, 91, 94, 97, 100, 103, 106, 109, 112, 115, 118], "structure_before_relaxing_A": {"symbols": ["O", "O", "O", "O", "O", "O", "O", "O", "O", "O", "O", "O", "O", "O", "O", "O", "O", "O", "O", "O", "O", "O", "O", "O", "O", "O", "O", "O", "O", "O", "O", "O", "O", "O", "O", "O", "Al", "Al", "Al", "Al", "Al", "Al", "Al", "Al", "Al", "Al", "Al", "Al", "Al", "Al", "Al", "Ga", "Ga", "Ga", "Ga", "Ga", "Ga", "Ga", "Ga", "Ga", "O", "O", "O", "O", "O", "O", "O", "O", "O", "O", "O", "O", "O", "O", "O", "O", "O", "O", "O", "O", "O", "O", "O", "O", "O", "O", "O", "O", "O", "O", "O", "O", "O", "O", "O", "O", "Al", "Al", "Al", "Al", "Al", "Al", "Al", "Al", "Al", "Al", "Al", "Al", "Al", "Al", "Al", "Ga", "Ga", "Ga", "Al", "Al", "Al", "Ga", "Ga", "Ga"], "cell": [[14.325153, 0.0, 0.0], [0.0, 2.942, 0.0], [5.794998, 0.0, 27.534159]], "positions": [[3.195044, 0.0, 0.979898], [6.55326, 0.0, 5.585993], [9.911476, 0.0, 10.192088], [10.401203, 1.471, 0.957703], [13.759419, 1.471, 5.563798], [2.792482, 1.471, 10.169893], [12.74047, 0.0, 0.97922], [1.773533, 0.0, 5.585315], [5.131749, 0.0, 10.19141], [5.499153, 1.471, 0.994354], [8.857369, 1.471, 5.600449], [12.215585, 1.471, 10.206544], [8.053322, 0.0, 1.173987], [11.411538, 0.0, 5.780082], [14.769754, 0.0, 10.386177], [0.812886, 1.471, 1.226969], [4.171102, 1.471, 5.833064], [7.529318, 1.471, 10.439159], [9.635228, 0.0, 3.423344], [12.993444, 0.0, 8.029439], [16.35166, 0.0, 12.635534], [2.48122, 1.471, 3.410347], [5.839436, 1.471, 8.016442], [9.197652, 1.471, 12.622537], [4.996894, 0.0, 3.653038], [8.35511, 0.0, 8.259133], [11.713326, 0.0, 12.865228], [12.176179, 1.471, 3.611484], [15.534395, 1.471, 8.217579], [4.567458, 1.471, 12.823674], [14.473855, 0.0, 3.581251], [3.506918, 0.0, 8.187346], [6.865134, 0.0, 12.793441], [7.293486, 1.471, 3.64102], [10.651702, 1.471, 8.247115], [14.009918, 1.471, 12.85321], [4.861218, 0.0, 0.007221], [8.219434, 0.0, 4.613316], [11.57765, 0.0, 9.219411], [12.06283, 1.471, 0.008291], [1.095893, 1.471, 4.614386], [4.454109, 1.471, 9.220481], [12.827163, 0.0, 4.574403], [16.185379, 0.0, 9.180498], [5.218442, 0.0, 13.786593], [5.616019, 1.471, 4.631603], [8.974235, 1.471, 9.237698], [12.332451, 1.471, 13.843793], [14.320493, 0.0, 1.777996], [3.353556, 0.0, 6.384091], [6.711772, 0.0, 10.990186], [7.150585, 1.471, 1.779674], [10.508801, 1.471, 6.385769], [13.867017, 1.471, 10.991864], [3.376933, 0.0, 2.829598], [6.735149, 0.0, 7.435693], [10.093365, 0.0, 12.041788], [10.534363, 1.471, 2.819545], [13.892579, 1.471, 7.42564], [2.925642, 1.471, 12.031735], [13.262965, 0.0, 14.844645], [16.611466, 0.0, 19.416603], [5.634814, 0.0, 23.988561], [6.164493, 1.471, 14.764386], [9.512994, 1.471, 19.336344], [12.861495, 1.471, 23.908302], [8.505427, 0.0, 14.761384], [11.853928, 0.0, 19.333342], [15.202429, 0.0, 23.9053], [15.569721, 1.471, 14.816558], [4.593069, 1.471, 19.388516], [7.94157, 1.471, 23.960474], [3.807988, 0.0, 14.981919], [7.156489, 0.0, 19.553877], [10.50499, 0.0, 24.125835], [10.883674, 1.471, 15.045074], [14.232175, 1.471, 19.617032], [17.580676, 1.471, 24.18899], [5.364656, 0.0, 17.226609], [8.713157, 0.0, 21.798567], [12.061658, 0.0, 26.370525], [12.614123, 1.471, 17.163454], [15.962624, 1.471, 21.735412], [19.311125, 1.471, 26.30737], [14.99237, 0.0, 17.447144], [18.340871, 0.0, 22.019102], [7.364219, 0.0, 26.59106], [7.928076, 1.471, 17.39197], [11.276577, 1.471, 21.963928], [14.625078, 1.471, 26.535886], [10.234832, 0.0, 17.363884], [13.583333, 0.0, 21.935842], [16.931834, 0.0, 26.5078], [17.333304, 1.471, 17.444143], [6.356652, 1.471, 22.016101], [9.705153, 1.471, 26.588059], [14.914461, 0.0, 13.84994], [3.937809, 0.0, 18.421898], [7.28631, 0.0, 22.993856], [7.840163, 1.471, 13.795002], [11.188664, 1.471, 18.36696], [14.537165, 1.471, 22.938918], [8.583335, 0.0, 18.358588], [11.931836, 0.0, 22.930546], [15.280337, 0.0, 27.502504], [15.657634, 1.471, 18.413526], [19.006135, 1.471, 22.985484], [2.234485, 1.471, 0.023283], [10.070274, 0.0, 15.569973], [13.418775, 0.0, 20.141931], [16.767276, 0.0, 24.713889], [17.226408, 1.471, 15.581374], [6.249756, 1.471, 20.153332], [9.598257, 1.471, 24.72529], [13.427523, 0.0, 16.638555], [16.776024, 0.0, 21.210513], [5.799372, 0.0, 25.782471], [6.271389, 1.471, 16.627154], [9.61989, 1.471, 21.199112], [12.968391, 1.471, 25.77107]]}, "structure_after_relaxing_A": {"symbols": ["O", "O", "O", "O", "O", "O", "O", "O", "O", "O", "O", "O", "O", "O", "O", "O", "O", "O", "O", "O", "O", "O", "O", "O", "O", "O", "O", "O", "O", "O", "O", "O", "O", "O", "O", "O", "Al", "Al", "Al", "Al", "Al", "Al", "Al", "Al", "Al", "Al", "Al", "Al", "Al", "Al", "Al", "Ga", "Ga", "Ga", "Ga", "Ga", "Ga", "Ga", "Ga", "Ga", "O", "O", "O", "O", "O", "O", "O", "O", "O", "O", "O", "O", "O", "O", "O", "O", "O", "O", "O", "O", "O", "O", "O", "O", "O", "O", "O", "O", "O", "O", "O", "O", "O", "O", "O", "O", "Al", "Al", "Al", "Al", "Al", "Al", "Al", "Al", "Al", "Al", "Al", "Al", "Al", "Al", "Al", "Ga", "Ga", "Ga", "Al", "Al", "Al", "Ga", "Ga", "Ga"], "cell": [[14.325153, 0.0, 0.0], [0.0, 2.942, 0.0], [5.794998, 0.0, 27.534159]], "positions": [[3.177648, 0.0, 0.969181], [6.55326, 0.0, 5.585993], [9.914471, 0.0, 10.192607], [10.419039, 1.471, 0.960917], [13.759419, 1.471, 5.563798], [2.78965, 1.471, 10.169114], [12.765292, 0.0, 0.964696], [1.773533, 0.0, 5.585315], [5.13028, 0.0, 10.187545], [5.489085, 1.471, 0.999297], [8.857369, 1.471, 5.600449], [12.215534, 1.471, 10.211134], [8.055232, 0.0, 1.1742], [11.411538, 0.0, 5.780082], [14.766923, -0.0, 10.392982], [0.817342, 1.471, 1.24327], [4.171102, 1.471, 5.833064], [7.528984, 1.471, 10.432856], [9.636603, 0.0, 3.423931], [12.993444, 0.0, 8.029439], [16.343613, -0.0, 12.637615], [2.483382, 1.471, 3.412699], [5.839436, 1.471, 8.016442], [9.204367, 1.471, 12.612812], [4.993187, 0.0, 3.649469], [8.35511, 0.0, 8.259133], [11.725782, -0.0, 12.880177], [12.179978, 1.471, 3.610459], [15.534395, 1.471, 8.217579], [4.562249, 1.471, 12.813647], [14.474716, -0.0, 3.58704], [3.506918, 0.0, 8.187346], [6.862232, 0.0, 12.779906], [7.292919, 1.471, 3.639527], [10.651702, 1.471, 8.247115], [14.007113, 1.471, 12.870842], [4.843621, -0.0, 0.014838], [8.219434, 0.0, 4.613316], [11.57809, -0.0, 9.220158], [12.096915, 1.471, -0.004921], [1.095893, 1.471, 4.614386], [4.452644, 1.471, 9.218425], [12.828847, -0.0, 4.57672], [16.185379, 0.0, 9.180498], [5.217374, 0.0, 13.772125], [5.612456, 1.471, 4.628418], [8.974235, 1.471, 9.237698], [12.344788, 1.471, 13.864294], [14.331309, -0.0, 1.786372], [3.353556, 0.0, 6.384091], [6.711607, 0.0, 10.978858], [7.146306, 1.471, 1.77821], [10.508801, 1.471, 6.385769], [13.865145, 1.471, 11.003593], [3.372425, 0.0, 2.819088], [6.735149, 0.0, 7.435693], [10.109766, 0.0, 12.042648], [10.536969, 1.471, 2.822535], [13.892579, 1.471, 7.42564], [2.915746, 1.471, 12.031329], [13.279594, -0.0, 14.854027], [16.611466, 0.0, 19.416603], [5.63165, -0.0, 23.988165], [6.147448, 1.471, 14.761115], [9.512994, 1.471, 19.336344], [12.864231, 1.471, 23.909005], [8.482281, -0.0, 14.775145], [11.853928, 0.0, 19.333342], [15.204077, -0.0, 23.909265], [15.579994, 1.471, 14.81115], [4.593069, 1.471, 19.388516], [7.941298, 1.471, 23.956056], [3.806264, -0.0, 14.981693], [7.156489, 0.0, 19.553877], [10.507359, 0.0, 24.118945], [10.880004, 1.471, 15.028323], [14.232175, 1.471, 19.617032], [17.580422, 1.471, 24.194512], [5.36361, 0.0, 17.22601], [8.713157, 0.0, 21.798567], [12.070628, 0.0, 26.367888], [12.613865, 1.471, 17.1621], [15.962624, 1.471, 21.735412], [19.304863, 1.471, 26.314475], [14.995444, -0.0, 17.450649], [18.340871, 0.0, 22.019102], [7.352793, 0.0, 26.576929], [7.92464, 1.471, 17.393057], [11.276577, 1.471, 21.963928], [14.631286, 1.471, 26.545975], [10.234624, 0.0, 17.358189], [13.583333, 0.0, 21.935842], [16.936165, -0.0, 26.521644], [17.333957, 1.471, 17.445635], [6.356652, 1.471, 22.016101], [9.709185, 1.471, 26.570245], [14.933057, 0.0, 13.840917], [3.937809, 0.0, 18.421898], [7.285519, 0.0, 22.992993], [7.807748, 1.471, 13.807257], [11.188664, 1.471, 18.36696], [14.53889, 1.471, 22.940821], [8.581698, 0.0, 18.356486], [11.931836, 0.0, 22.930546], [15.282189, -0.0, 27.517353], [15.660569, 1.471, 18.416787], [19.006135, 1.471, 22.985484], [2.222464, 1.471, 0.003674], [10.060471, 0.0, 15.561815], [13.418775, 0.0, 20.141931], [16.76752, -0.0, 24.725615], [17.230948, 1.471, 15.583064], [6.249756, 1.471, 20.153332], [9.600029, 1.471, 24.713487], [13.432005, -0.0, 16.646818], [16.776024, 0.0, 21.210513], [5.785112, -0.0, 25.781228], [6.268993, 1.471, 16.624106], [9.61989, 1.471, 21.199112], [12.979188, 1.471, 25.771316]]}}, "run_times": ["r²SCAN relaxation of a strained layer in the DFT code, 2 runs (20 atoms): 22 to 25 s each on 16 vCPUs (AMD EPYC, Intel Xeon).", "r²SCAN bands and permittivity of a strained layer in the DFT code, 2 runs (20 atoms): 34 to 74 s each on 16 vCPUs (AMD EPYC, Intel Xeon).", "r²SCAN, HSE06, dielectric-dependent hybrid and spin–orbit levels of a strained layer in the DFT code, 2 runs (20 atoms): 31 to 84 s each on 16 vCPUs (AMD EPYC).", "r²SCAN relaxation of the superlattice (120 atoms): 44 s on 16 vCPUs (AMD EPYC)."]}